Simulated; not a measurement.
{"formula": "Tl3SrZn2F9", "space_group": "P-3m1", "property": "band gap", "method": {"name": "HSE06, without phonons or spin–orbit coupling, but for the values that name the coupling", "program": "dft", "known_error": "In our tests on ten halides of Tl or Pb, HSE06 without spin–orbit coupling missed the measured gap by 0.3 eV on average, either way."}, "notes": ["The change that spin–orbit coupling makes to the gap is from HSE06 made self-consistent with it.", "In our tests on five halides of Tl or Pb, HSE06's gap with the coupling was 0.4 to 1.0 eV narrower than the measured one."], "values": {"band_gap_eV": 5.18, "gap_type": "indirect", "valence_top_at": "H", "conduction_bottom_at": "L", "least_direct_gap_eV": 5.26, "least_direct_gap_at": "L", "band_gap_with_spin_orbit_eV": 4.99, "least_direct_gap_with_spin_orbit_eV": 5.07}, "structure": {"cell": {"a": 5.996, "c": 7.734}, "sites": [["Tl", "1a", 0, 0, 0], ["Tl", "2d", "1/3", "2/3", 0.2876], ["Sr", "1b", 0, 0, 0.5], ["Zn", "2d", "1/3", "2/3", 0.8432], ["F", "3e", 0.5, 0, 0], ["F", "6i", 0.1746, 0.8254, 0.6996]], "relaxed_in": "r²SCAN", "starting_structure": "a calculated one from the Alexandria database"}, "ground_state": {"method": "r²SCAN", "program": "dft", "energy_above_hull_meV_per_atom": 32, "band_gap_eV": 4.44, "band_gap_with_spin_orbit_eV": 4.24, "magnetic_order": "none"}, "run_times": {"this_property": ["HSE06 single point with band energies, 2 runs (15 atoms): 14 s (18 k-points, bands at 1 k-point) and 28 s (36 k-points, bands at 2 k-points) on 16 vCPUs (Intel Xeon).", "HSE06+SOC single point with band energies (15 atoms, 18 k-points, bands at 1 k-point): 1.9 min on 16 vCPUs (Intel Xeon).", "Together these used 42 vCPU-minutes."]}}